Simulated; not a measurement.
{"formula": "Li2Po", "space_group": "Fm-3m", "property": "refractive index and optical absorption", "method": {"name": "r²SCAN+rVV10 by independent particles, moved to HSE06's gap, without excitons, local fields, phonons or spin–orbit coupling", "program": "dft", "known_error": "In our tests on 54 crystals with direct gaps over 1.2 eV, it missed the refractive index measured below the gap by 3% on average, while Abbe numbers were about a quarter too high, and absorption near the edge was often only half the measured."}, "notes": ["The onsets share the error of HSE06's gap. We have no test against measurement on compounds of Po or At, and in our tests on 56 of Tl, Pb or Bi, HSE06 without spin–orbit coupling missed the measured gap by 0.5 eV on average, and was usually too wide.", "The remaining notes are on the crystal's structure and ground state.", "Nearly all the compounds of Po from which the hull is built are copies of like elements' compounds, so a missing competing phase is likelier than usual.", "Without spin–orbit coupling, the gap in r²SCAN+rVV10 of a compound of Pb, Bi or Po can be far wider than the real one, as it is in PbTe and Bi₂Te₃.", "With spin–orbit coupling a gap in r²SCAN+rVV10 is usually too narrow, so it needn't be nearer the real one than the gap without."], "caution": "Some of these results are doubtful; see the notes after them.", "values": {"refractive_index_at_long_wavelengths": 2.35, "electronic_permittivity": 5.54, "refractive_index_at_589_nm": 2.53, "abbe_number": null, "onset_of_direct_absorption_at_1_per_μm_eV": 2.72, "onset_above_band_gap_eV": 0.03, "onset_of_direct_absorption_at_10_per_μm_eV": 3.64, "direct_absorption_at_589_nm_per_μm": 0, "efficiency_of_an_ideal_solar_cell_0.5_μm_thick_by_direct_absorption_percent": 8.2}, "structure": {"cell": {"a": 6.674}, "sites": [["Li", "8c", 0.25, 0.25, 0.25], ["Po", "4a", 0, 0, 0]], "relaxed_in": "r²SCAN+rVV10", "starting_structure": "a guess, made by putting other elements into another crystal's structure, with its cell estimated from like compounds, by learned potentials and a fit to DFT's volumes"}, "ground_state": {"method": "r²SCAN+rVV10", "program": "dft", "energy_above_hull_meV_per_atom": 0, "magnetic_order": "none"}, "notes_on_the_results": {"notes": ["Every transition is moved up by 0.15 eV, which makes the least direct gap 2.69 eV, as in HSE06. That is also its band gap.", "The transition across r²SCAN+rVV10's least direct gap, at Γ, is allowed: its Kane energy 2|p|²/m is 12.19 eV, as a mean over polarisations. That is summed over the 3 transitions within about 0.03 eV of the lowest.", "Up to 10 eV, the mean ε₂, smoothed by 0.1 eV, has peaks of 17 at 5.1 eV and 14 at 5.8 eV.", "The index rises by 0.1757 from 656 to 486 nm, for an Abbe number of 8.7, which doesn't count, since the crystal absorbs at or near those wavelengths.", "Sunlight (AM1.5G) offers 4.1 mA/cm² above the band gap of 2.69 eV, of which a film 500 nm thick on a mirror, with no reflection at its front, absorbs 3.7. With only the radiative loss of a perfect absorber with that gap, a film's efficiency would be 8.2%.", "Spin–orbit coupling, which is left out, narrows the least direct gap by 0.81 eV, and may move the onsets by as much. The absorption at 589 nm could then be much stronger. A solar cell's efficiency could be far from this one."]}, "run_times": {"this_property": ["HSE06 single point with band energies (3 atoms, 5×5×5 k-mesh, bands at 1 k-point): 6 s on 16 vCPUs (Intel Xeon).", "r²SCAN+rVV10 single point with independent-particle optics, 2 runs (3 atoms, 6×6×6 k-mesh): 7 s (1 k-point for the optics, 7 empty bands) and 11 s (15 empty bands, k·p interpolation between the k-points) on 4 vCPUs (Intel Xeon).", "Together these used 2.8 vCPU-minutes."]}}